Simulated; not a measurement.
{"formula": "SrGa2As2", "space_group": "R-3m", "property": "Bader charges", "method": {"name": "r²SCAN+rVV10, with Bader's analysis of the density", "program": "our DFT code", "known_error": "In our tests on over 100 crystals, our DFT code's and VASP's mean charges of an element differed by 0.01 e in the median, and by about 0.3 e at most, in perchlorates, where our DFT code's match a calculation with all the electrons."}, "notes": ["A Bader charge is not an oxidation state: in a salt it's usually smaller, and in an alloy it also counts how the atoms share the space.", "Our own script averages the atoms' charges, and gives any maximum of the density on a bond between two like atoms of a non-metal or metalloid to those atoms.", "Electrons between the atoms, as in an electride, count as an atom's unless the density has a maximum there."], "caution": "The crystal's structure or ground state is in some doubt; see the notes after the results.", "structure": {"cell": {"a": 4.044, "c": 25.533}, "sites": [["Sr", "3a", 0, 0, 0], ["Ga", "6c", 0, 0, 0.4525], ["As", "6c", 0, 0, 0.2525]], "relaxed_in": "r²SCAN+rVV10", "starting_structure": "a calculated one from the Alexandria database"}, "values": {"mean_charges_e": {"Sr": 1.39, "Ga": 0.52, "As": -1.22}, "mean_basin_volumes_Å3": {"Sr": 19.2, "Ga": 19.0, "As": 31.7}}, "ground_state": {"method": "r²SCAN+rVV10", "program": "our DFT code", "energy_above_hull_meV_per_atom": 12, "magnetic_order": "none"}, "notes_on_the_results": {"notes": ["The remaining notes are on the crystal's structure and ground state.", "The crystal lies 12 meV per atom above another structure of this formula, one from the Materials Project in space group P2/m.", "The ground state's bands, in r²SCAN+rVV10, touch or overlap only slightly, and that functional can close a real gap."]}, "run_times": {"this_property": ["Our DFT code, r²SCAN+rVV10 single point with Bader charges (5 atoms, 800 k-points): 17 s on 4 vCPUs (AMD EPYC)."]}}